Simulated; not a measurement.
{"formula": "RbTlCeCl6", "space_group": "P-31c", "property": "orbital make-up of the electronic states", "method": {"name": "r²SCAN+rVV10, with Löwdin's projections of the states", "program": "our DFT code", "known_error": "In our tests on 61 crystals, our DFT code and VASP agreed within 0.05 eV on a centre and 1 point on a share nine times in ten, but another choice of orbitals often changes a share by 10 to 60% of itself, and typically moves a centre by 0.1 eV, or by 0.3 for an early metal's d and 0.7 for a metal's p."}, "notes": ["Our DFT code projects the states on free atoms' orbitals, made orthogonal by Löwdin's method, and our own script averages over energy, so counts and shares are approximate.", "A shell's centre is the mean energy of the middle 80% of its filled states, over all its element's atoms, and its marks are the means around their 10% and 90% points. Its count includes its share of the bonds, so a formally empty shell has one too.", "Energies are from the valence-band top, and states are counted down to −12 eV, or −17 for Rb 4p, Tl 6s, Tl 6p, Ce 5d and Cl 3p. A shell may have gaps between its marks, so its centre is a mean and needn't be a level. Weight in a distant band can pull a mark far out, and the centre too.", "The shares of the highest filled and the lowest empty state are means over any states that are degenerate with them. Those within 0.3 eV can differ, since a flatter band nearby can outweigh that state.", "The rest of the states lies in shells that aren't named, such as most elements' outer s, or in no orbital, as between the atoms. Most metals' empty p shells aren't projected on, so their neighbours' counts and shares take in part of that weight.", "The d shell of Ce is wide enough to take in part of the neighbours' states, so its weight in the filled states can be too high.", "These states are calculated without spin–orbit coupling, which would split Ce 4f, Rb 4p and Tl 6p.", "The remaining notes are on the crystal's structure and ground state.", "Without spin–orbit coupling, the gap in r²SCAN+rVV10 of a halide of Tl or Pb is typically about 10% too narrow."], "values": {"filled_shells": {"Rb 4p": {"electrons_per_atom": 6.0, "centre_eV": -8.89, "lower_mark_eV": -8.9, "upper_mark_eV": -8.9}, "Tl 6s": {"electrons_per_atom": 1.9, "centre_eV": -2.79, "lower_mark_eV": -4.1, "upper_mark_eV": -0.3}, "Tl 6p": {"electrons_per_atom": 0.7, "centre_eV": null, "lower_mark_eV": null, "upper_mark_eV": -1.4}, "Ce 5d": {"electrons_per_atom": 2.0, "centre_eV": null, "lower_mark_eV": null, "upper_mark_eV": -1.7}, "Ce 4f": {"electrons_per_atom": 1.0, "centre_eV": -1.23, "lower_mark_eV": -1.7, "upper_mark_eV": -0.4}, "Cl 3p": {"electrons_per_atom": 5.4, "centre_eV": -1.6, "lower_mark_eV": -2.6, "upper_mark_eV": -0.8}}, "shares_within_0.3_eV_of_the_valence_band_top_percent": {"Cl 3p": 63, "Tl 6s": 29, "Ce 4f": 5, "Ce 5d": 1, "the rest": 2}, "shares_within_0.3_eV_of_the_conduction_band_bottom_percent": {"Ce 4f": 97, "Cl 3p": 3}, "shares_of_the_highest_filled_state_percent": {"Cl 3p": 62, "Tl 6s": 29, "Ce 4f": 8, "the rest": 1}, "shares_of_the_lowest_empty_state_percent": {"Ce 4f": 100}}, "structure": {"cell": {"a": 7.919, "c": 11.244}, "sites": [["Rb", "2c", "1/3", "2/3", 0.25], ["Tl", "2b", 0, 0, 0], ["Ce", "2d", "2/3", "1/3", 0.25], ["Cl", "12i", 0.0615, 0.3882, 0.6192]], "relaxed_in": "r²SCAN+rVV10", "starting_structure": "a calculated one from the Alexandria database"}, "ground_state": {"method": "r²SCAN+rVV10", "program": "our DFT code", "energy_above_hull_meV_per_atom": 57, "magnetic_order": "none"}, "notes_on_the_results": {"notes": ["Part of Tl 6p lies far down, among the s bands, which pull its lower mark down to −13.7 eV, and can pull its centre too, which comes out at −4.35 eV, so neither is given as a value.", "Part of Ce 5d lies far down, among the s bands, which pull its lower mark down to −13.9 eV, and can pull its centre too, which comes out at −3.99 eV, so neither is given as a value.", "The highest energy at which Rb 4p holds most of the states is −8.86 eV, and the next band begins 4.70 eV above that."]}, "run_times": {"this_property": ["Our DFT code, r²SCAN+rVV10 single point with density of states (18 atoms, 48 k-points, 320-point k-mesh for the density of states): 60 s on 16 vCPUs (Intel Xeon)."]}}